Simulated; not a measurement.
{"formula": "MgTi3O6", "space_group": "R-3", "property": "a calculation that gave no result", "of": {"calculation": "magnetocrystalline anisotropy", "settings": {"functional": "r2SCAN", "self-consistent": false}}, "method": {"name": "magnetocrystalline anisotropy, for the crystal as relaxed in r²SCAN+U (U = 1.4 eV on Ti)", "program": "dft"}, "notes": ["The remaining notes are on the crystal's structure and ground state.", "r²SCAN+U can choose the wrong magnetic order, or give one to a crystal that really has none.", "A U can give moments to a compound with one d electron that really has none, as it does the metal SrVO₃, and VO₂, whose ions really pair."], "structure": {"cell": {"a": 5.225, "c": 13.781}, "sites": [["Mg", "3a", 0, 0, 0], ["Ti", "3b", 0, 0, 0.5], ["Ti", "6c", 0, 0, 0.3106], ["O", "18f", -0.003, 0.303, 0.4094]], "relaxed_in": "r²SCAN+U (U = 1.4 eV on Ti)", "starting_structure": "a calculated one from the Alexandria database"}, "ground_state": {"method": "r²SCAN+U", "program": "dft", "energy_above_hull_meV_per_atom": 79, "magnetic_order": "antiferromagnetic"}, "notes_on_the_results": {"notes": ["The anisotropy is not settled, since the spins' response to spin–orbit coupling could not be solved in second variation. Self-consistent runs, which don't need that response, weren't made.", "The remaining notes are on the crystal's structure and ground state.", "Another structure of this formula, one from the Materials Project in space group Cm, lies 30 meV per atom below the crystal."]}, "run_times": {"this_calculation": ["r²SCAN single point with force-theorem magnetic anisotropy, stopped by an error (20 atoms, 49 k-points, spin-polarised): 21 s on 16 vCPUs (AMD EPYC).", "r²SCAN single point, 4 runs (20 atoms, spin-polarised): from 16 s to 30 s (both of those: 49 k-points) on 4 vCPUs (AMD EPYC), summing to 96 s.", "pymatgen, Ewald sums of magnetic dipoles: 1 s on 4 vCPUs (AMD EPYC).", "Together these used 12 vCPU-minutes."]}}